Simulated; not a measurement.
{"title": "Co-reactant's ligand exchange, on α-cristobalite SiO₂(101) with 4.9 single silanols per nm²: first TiI₄ binds at O–H and loses I as HI; and in this step NH₃ replaces the grafted group's I with NH₂, releasing HI", "sort": "co-reactant's ligand exchange", "process": "Steps of this sort occur in a co-reactant's half-cycle of atomic layer deposition. These molecules and this surface are one of many combinations that were calculated for comparison, and need not be a working process.", "equation": "O–TiI₃* + NH₃ → O–TiI₂(NH₂)* + HI", "notation": "A star marks what is bound to the surface. The atoms before a grafted atom count the surface's hydrogens that its ligands have taken, and it may be bonded to more.", "surface": "α-cristobalite SiO₂(101) with 4.9 single silanols per nm², carrying the product of O–H* + TiI₄ → O–TiI₃* + HI. Its Ti atom is bonded to one O of the face's own", "molecules": ["TiI₄, titanium tetraiodide", "NH₃, ammonia", "HI, hydrogen iodide"], "series": [{"series": "on several surfaces: first TiI₄ binds at X–H and loses I as HI; and in this step NH₃ replaces the grafted group's I with NH₂, releasing HI", "what_changes": "the surface", "here": "α-cristobalite SiO₂(101) with 4.9 single silanols per nm²"}, {"series": "on α-cristobalite SiO₂(101) with 4.9 single silanols per nm²: first MI₄ binds at O–H and loses I as HI; and in this step NH₃ replaces the grafted group's I with NH₂, releasing HI", "what_changes": "the central atom M", "here": "Ti"}, {"series": "on α-cristobalite SiO₂(101) with 4.9 single silanols per nm²: first TiL₄ binds at O–H and loses L as HL; and in this step NH₃ replaces the grafted group's L with NH₂, releasing HL", "what_changes": "the ligand L", "here": "I"}, {"series": "on α-cristobalite SiO₂(101) with 4.9 single silanols per nm²: first TiI₄ binds at O–H and loses I as HI; and in this step HY replaces the grafted group's I with Y, releasing HI", "what_changes": "the molecule HY", "here": "NH₃"}], "method": {"slab": "The slab was cut from the bulk crystal, with two sheets of tetrahedra. Its lowest layers are held at the bulk's places, and their cut bonds are capped with H. Its top was annealed with the learned potential PET-MAD-S 1.6, and r²SCAN+rVV10 then chose among several forms. The cell has r²SCAN+rVV10's own lattice constants. For this record DFT relaxed all but the 40 held atoms of the slab's 115 (TiSi₃₂H₁₅O₆₄I₃), in a periodic cell of 12.86 by 12.86 Å at 99° (1.63 nm²) that is 25 Å high. Any DFT that went into making the slab beforehand, as for its lattice constants, was done in our DFT code, another plane-wave PAW code.", "dft": "Plane-wave PAW DFT in VASP 6.6.1, with a cutoff of 500 eV, the Γ point alone, Gaussian smearing of 0.01 eV and a dipole correction. Each gas is one molecule in a box, at the same cutoff. The PAW datasets are VASP's H_GW, I, N_GW_new, O_GW_new, Si and Ti_sv_GW, whose projectors are applied in real space on slabs. Structures were converged on r²SCAN+rVV10's own forces, to 0.03 eV/Å unless a doubt says otherwise, by our optimiser, in which a learned potential only chooses the next point. Each energy is then a single point from a fresh start, with its total moment held at a whole number. Where a closed shell on a slab had orbitals that polarise easily, or a narrow gap, a start with opposed moments was tried too, and a triplet if that won, if the gap was narrow or, in r²SCAN+rVV10, if one atom had filled and empty levels close together. A molecule with a small gap was tried at other total moments. Other methods began from r²SCAN+rVV10's moments, and on a slab kept an open shell's total. The lowest state is given, and that search can miss a lower one. The values in HSE06-D3(BJ), rev-vdW-DF2 and RPBE are such single points on r²SCAN+rVV10's structures, and not those methods' own minima or saddles. RPBE has no dispersion term, so can put a state that dispersion binds, as it does a large adsorbed molecule, far too high. Short launches in RPBE start each run, seed its spins, and print the charges of r²SCAN+rVV10's orbitals, which they then hold still. Their energies and forces, of which VASP can warn, aren't used.", "search": "Paths were searched with the potential PET-MAD (PET-MAD-S 1.6, learned from r²SCAN without spin), with D3(BJ) added. From 8 choices of reacting atoms it relaxed 219 poses with the bonds half made, tried to climb from 33 of them to saddles, and drove the bonds from 20 other starts, and found 24 paths, repeats included. The choices were of these sorts: at the grafted Ti, with the molecule's hydrogen going straight to the I; at the grafted Ti, with the molecule's proton passed on by an OH bonded to one Si. A second learned potential made 151 further searches for saddles and relaxed 200 poses of the adsorbed gas. 5 of the lowest paths were then tried in DFT. The record gives one that runs downhill from the gas if there is one, and otherwise the lowest, preferring those without side reactions. Each saddle has a negative curvature in DFT, and was followed down on both sides. A lower path, or another reaction altogether, may exist. Any barrier between the gas and the path's start wasn't searched for in DFT.", "clusters": "A value “on a cluster” is the slab's in HSE06-D3(BJ), plus the named method's less HSE06-D3(BJ)'s on H8I3NO2SiTi, which is cut from each structure around the reacting atoms, with H on its 4 cut bonds. A gas is its own cluster. Those runs are PySCF's, all-electron and scalar-relativistic (X2C), with density fitting and no counterpoise correction. The functionals are in x2c-TZVPPall with added diffuse functions, and the VV10 and rVV10 terms are evaluated on densities that were converged without them. CCSD(T) is on restricted Hartree–Fock orbitals in x2c-TZVPPall, with a frozen core, and without the empty natural orbitals that MP2 and HSE06 hardly fill. MP2 adds those orbitals and the step to x2c-QZVPPall with diffuse functions, without extrapolating. Whatever the cluster leaves out, such as most of a molecule's binding by dispersion, stays the hybrid's. As a test of the cut, the change from r²SCAN+rVV10 to HSE06-D3(BJ) in the barrier differs by 0.00 eV between cluster and slab, or 0% of that value. In six other cases, ωB97M-V's values on a cluster lay a mean 0.07 eV (6%) from its values on the whole slab in our DFT code, mostly binding more, and 0.19 eV (25%) for one adsorption.", "zero_point_terms": "They are harmonic, from the vibrations of 12 atoms at and around the reacting bonds, with all the others held. Each is for r²SCAN+rVV10's own states, and needn't suit a method whose value is between others. DFT's are from central differences of 0.03 Å, which soften the turning of an X–H, so that a free H₂'s or HF's reads up to about 200i cm⁻¹. "}, "known_errors": ["This sort of step missed our check against measurements. Against 4 measured apparent activation energies, of silanes with silica's OH and of water with Al–CH₃, with zero-point terms added, r²SCAN+rVV10 was off by 0.27 eV on average (31% of their mean size), and too low in 2. On the same structures the error was 0.26 eV (30%) in HSE06-D3(BJ), 0.28 eV (33%) in rev-vdW-DF2, 0.48 eV (56%) in RPBE. Of 5 differences over 0.3 eV between those cases, r²SCAN+rVV10 had the right sign in 3, and was off by 0.45 eV (55%) on average. One reference was measured in supercritical CO₂, and one is our slope through two measured rates. No barrier of a metal precursor, or on a nitride, was checked. As a rough test of energies, one molecule's ligand exchanges in r²SCAN+rVV10 released this share of a whole cycle's measured heat, which includes the film's condensation: 72% for Al₂O₃. These checks, and any counts of repeated searches, are from calculations in our DFT code, another code. On our DFT code's structures for 81 cases, VASP's barriers and energies differed from that code's by a mean 0.016 eV in r²SCAN+rVV10 (1.4% of their mean size), by 0.009 eV or less in HSE06-D3(BJ) and RPBE (under 1%), and by 0.031 eV in rev-vdW-DF2 (3%). In the 38 quickest of 64 cases that were repeated whole, r²SCAN+rVV10's values differed by a median 0.013 eV (1%). But three of those searches ended with another path or site, and had values up to fourfold, or 1.5 eV, apart.", "In 97 random steps of this kind, searched with one potential, a second search with twice the tries found a path more than 0.1 eV lower, or one with no barrier, in 16, where barriers averaged 0.9 eV. Three slower ones hadn't ended, and neither search can find a mechanism that wasn't among its routes.", "In our DFT code, a finer k-mesh moved barriers and reaction energies by under 0.01 eV on average (under 1%), and by 0.17 eV at most.", "Energies are electronic ones, extrapolated to no smearing, with no zero-point, thermal or entropy terms and no spin–orbit coupling. They hold for this slab and coverage, and the slab's size wasn't varied for this case."], "reacting_bonds": {"site_and_mechanism": "at the grafted Ti, with the molecule's proton passed on by an OH bonded to one Si", "bonds_to_form": ["Ti112–N116", "H117–O105", "H102–I114"], "bonds_to_break": ["N116–H117", "O105–H102"], "bonds_free_to_break_or_stay": ["Ti112–I114"]}, "outcome": "One saddle was found on the path. The path's largest rise is from the adsorbed complex to the products apart.", "values": [{"quantity": "barrier", "definition": "The energy of the saddle less that of the adsorbed complex. The path itself starts 0.08 eV above the latter, and no barrier between those two was calculated.", "eV": {"r²SCAN+rVV10": 1.59, "CCSD(T) on a cluster": 1.8, "HSE06-D3(BJ)": 1.63, "rev-vdW-DF2": 1.48, "RPBE": 1.41, "ωB97M-V on a cluster": 1.77}, "agreement": "The slab's 3 methods with dispersion span 0.15 eV, or 9% of r²SCAN+rVV10's value.", "zero_point_term_to_add_eV": {"r²SCAN+rVV10": -0.27}}, {"quantity": "saddle's energy from the gas", "definition": "The energy of the saddle less that of the reactants apart. It's negative where the saddle lies below the gas's level.", "eV": {"r²SCAN+rVV10": 0.37, "CCSD(T) on a cluster": 0.61, "HSE06-D3(BJ)": 0.4, "rev-vdW-DF2": 0.41, "RPBE": 0.9, "ωB97M-V on a cluster": 0.5}, "agreement": "The slab's 3 methods with dispersion agree on the sign, and span 0.04 eV, or 11% of r²SCAN+rVV10's value. RPBE, without dispersion, has the same sign as r²SCAN+rVV10.", "zero_point_term_to_add_eV": {"r²SCAN+rVV10": -0.12}}, {"quantity": "reverse barrier", "definition": "The energy of the saddle less that of the path's end.", "eV": {"r²SCAN+rVV10": 0.11, "CCSD(T) on a cluster": 0.33, "HSE06-D3(BJ)": 0.15, "rev-vdW-DF2": 0.12, "RPBE": 0.18, "ωB97M-V on a cluster": 0.32}, "agreement": "The slab's 3 methods with dispersion span 0.04 eV, or 36% of r²SCAN+rVV10's value.", "zero_point_term_to_add_eV": {"r²SCAN+rVV10": -0.05}}, {"quantity": "largest rise", "definition": "Each method's own largest rise from one state to a later one, between the reactants and the products, among the states that it calculated. In r²SCAN+rVV10 it's from the adsorbed complex to the products apart.", "eV": {"r²SCAN+rVV10": 1.85, "CCSD(T) on a cluster": 1.84, "HSE06-D3(BJ)": 1.93, "rev-vdW-DF2": 1.71, "RPBE": 1.41, "ωB97M-V on a cluster": 1.83}, "agreement": "The slab's 3 methods with dispersion span 0.22 eV, or 12% of r²SCAN+rVV10's value.", "zero_point_term_to_add_eV": {"r²SCAN+rVV10": -0.27}}, {"quantity": "adsorption energy", "definition": "The energy of the adsorbed complex less that of the reactants apart. It's negative where the gas binds, before it reacts. Only places near the reacting sites were searched.", "eV": {"r²SCAN+rVV10": -1.22, "CCSD(T) on a cluster": -1.19, "HSE06-D3(BJ)": -1.24, "rev-vdW-DF2": -1.07, "RPBE": -0.5, "ωB97M-V on a cluster": -1.27}, "agreement": "The slab's 3 methods with dispersion agree on the sign, and span 0.17 eV, or 14% of r²SCAN+rVV10's value. RPBE, without dispersion, has the same sign as r²SCAN+rVV10.", "zero_point_term_to_add_eV": {"r²SCAN+rVV10": 0.15}}, {"quantity": "reaction energy", "definition": "The energy of the products apart less that of the reactants apart. It's negative where the step releases energy. The surface after was relaxed from this path's end, and may not be in its lowest form.", "eV": {"r²SCAN+rVV10": 0.62, "CCSD(T) on a cluster": 0.65, "HSE06-D3(BJ)": 0.69, "rev-vdW-DF2": 0.64, "RPBE": 0.6, "ωB97M-V on a cluster": 0.56}, "agreement": "The slab's 3 methods with dispersion agree on the sign, and span 0.07 eV, or 11% of r²SCAN+rVV10's value. RPBE, without dispersion, has the same sign as r²SCAN+rVV10.", "zero_point_term_to_add_eV": {"r²SCAN+rVV10": -0.12}}, {"quantity": "reaction energy to the lowest product found", "definition": "The same equation's energy, to the lowest product of a separate search over sites and conformers, which a learned potential proposed and DFT relaxed. No path to that product was calculated. This case's series take this value. Its route or site, before it relaxed: at the grafted Ti, with the molecule's proton passed on by an OH bonded to one Si. In it O106 is bonded to H117 and Si82; Ti112 is bonded to O98, N116, I115 and I113; N116 is bonded to H118, H119 and Ti112; H117 is bonded to O106.", "eV": {"r²SCAN+rVV10": 0.56, "HSE06-D3(BJ)": 0.65, "rev-vdW-DF2": 0.58, "RPBE": 0.55}, "agreement": "The slab's 3 methods with dispersion agree on the sign, and span 0.09 eV, or 16% of r²SCAN+rVV10's value. RPBE, without dispersion, has the same sign as r²SCAN+rVV10."}, {"quantity": "reaction energy before anything leaves", "definition": "The energy of the path's end less that of the reactants apart.", "eV": {"r²SCAN+rVV10": 0.26, "CCSD(T) on a cluster": 0.28, "HSE06-D3(BJ)": 0.24, "rev-vdW-DF2": 0.29, "RPBE": 0.73, "ωB97M-V on a cluster": 0.18}, "agreement": "The slab's 3 methods with dispersion agree on the sign, and span 0.05 eV, or 19% of r²SCAN+rVV10's value. RPBE, without dispersion, has the same sign as r²SCAN+rVV10.", "zero_point_term_to_add_eV": {"r²SCAN+rVV10": -0.07}}, {"quantity": "desorption energy of what leaves", "definition": "The energy of the products apart less that of the path's end. It includes the surface's relaxation afterwards, and no barrier to it was searched for.", "eV": {"r²SCAN+rVV10": 0.36, "CCSD(T) on a cluster": 0.37, "HSE06-D3(BJ)": 0.45, "rev-vdW-DF2": 0.35, "RPBE": -0.13, "ωB97M-V on a cluster": 0.38}, "agreement": "The slab's 3 methods with dispersion agree on the sign, and span 0.10 eV, or 28% of r²SCAN+rVV10's value. RPBE, without dispersion, has the opposite sign to r²SCAN+rVV10.", "zero_point_term_to_add_eV": {"r²SCAN+rVV10": -0.05}}], "rate_constants": {"about": "log₁₀ of rates in s⁻¹ over one saddle at one site, by harmonic transition-state theory. Each takes its method's energies, and r²SCAN+rVV10's quantum vibrations of the atoms that the zero-point terms cover, with those under 50 cm⁻¹ raised to that. The spread is that of the methods with dispersion. It isn't the whole error, since tunnelling, other paths, anharmonic motion and the other atoms' entropy are left out. None is given where a barrier is too low for the theory, or from a molecule that the method binds by under 3kT. They haven't been checked against measurements, and aren't rates of growth or etching.", "tables": [{"of": "From the gas over the saddle. It's for a free site and an ideal gas at 1 Torr, and holds while adsorbed molecules mostly desorb again. None is given where they would mostly fill the site. The products lie above this saddle, so the whole step can be far slower.", "rates": [{"celsius": 200, "log10_per_second": {"r²SCAN+rVV10": null, "CCSD(T) on a cluster": null, "HSE06-D3(BJ)": null, "rev-vdW-DF2": -1.2, "RPBE": -6.4, "ωB97M-V on a cluster": null}}, {"celsius": 300, "log10_per_second": {"r²SCAN+rVV10": -0.3, "CCSD(T) on a cluster": -2.4, "HSE06-D3(BJ)": -0.5, "rev-vdW-DF2": -0.6, "RPBE": -5.0, "ωB97M-V on a cluster": -1.4}, "spread_in_decades": 2.1}, {"celsius": 400, "log10_per_second": {"r²SCAN+rVV10": 0.1, "CCSD(T) on a cluster": -1.7, "HSE06-D3(BJ)": -0.1, "rev-vdW-DF2": -0.3, "RPBE": -3.9, "ωB97M-V on a cluster": -0.9}, "spread_in_decades": 1.8}]}, {"of": "From the adsorbed complex over the saddle. The molecule can desorb instead, so this doesn't rank gases by how readily they react. The products lie above this saddle, so the whole step can be far slower.", "rates": [{"celsius": 100, "log10_per_second": {"r²SCAN+rVV10": -5.0, "CCSD(T) on a cluster": -7.8, "HSE06-D3(BJ)": -5.6, "rev-vdW-DF2": -3.6, "RPBE": -2.5, "ωB97M-V on a cluster": -7.5}, "spread_in_decades": 4.2}, {"celsius": 200, "log10_per_second": {"r²SCAN+rVV10": -1.2, "CCSD(T) on a cluster": -3.4, "HSE06-D3(BJ)": -1.7, "rev-vdW-DF2": -0.1, "RPBE": 0.8, "ωB97M-V on a cluster": -3.2}, "spread_in_decades": 3.3}, {"celsius": 300, "log10_per_second": {"r²SCAN+rVV10": 1.3, "CCSD(T) on a cluster": -0.6, "HSE06-D3(BJ)": 0.9, "rev-vdW-DF2": 2.2, "RPBE": 2.9, "ωB97M-V on a cluster": -0.3}, "spread_in_decades": 2.8}, {"celsius": 400, "log10_per_second": {"r²SCAN+rVV10": 3.0, "CCSD(T) on a cluster": 1.5, "HSE06-D3(BJ)": 2.7, "rev-vdW-DF2": 3.8, "RPBE": 4.4, "ωB97M-V on a cluster": 1.7}, "spread_in_decades": 2.3}]}, {"of": "Backwards from the path's end over the saddle. The molecule can desorb instead, so this doesn't rank gases by how readily they react.", "rates": [{"celsius": 100, "log10_per_second": {"r²SCAN+rVV10": 11.4, "CCSD(T) on a cluster": 8.4, "HSE06-D3(BJ)": 10.8, "rev-vdW-DF2": 11.2, "RPBE": null, "ωB97M-V on a cluster": 8.5}, "spread_in_decades": 3.0}, {"celsius": 200, "log10_per_second": {"r²SCAN+rVV10": 11.5, "CCSD(T) on a cluster": 9.2, "HSE06-D3(BJ)": 11.1, "rev-vdW-DF2": 11.4, "RPBE": null, "ωB97M-V on a cluster": 9.3}, "spread_in_decades": 2.3}, {"celsius": 300, "log10_per_second": {"r²SCAN+rVV10": 11.6, "CCSD(T) on a cluster": 9.7, "HSE06-D3(BJ)": 11.2, "rev-vdW-DF2": 11.5, "RPBE": null, "ωB97M-V on a cluster": 9.7}, "spread_in_decades": 1.9}, {"celsius": 400, "log10_per_second": {"r²SCAN+rVV10": 11.6, "CCSD(T) on a cluster": 10.0, "HSE06-D3(BJ)": 11.3, "rev-vdW-DF2": 11.6, "RPBE": null, "ωB97M-V on a cluster": 10.1}, "spread_in_decades": 1.6}]}]}, "notes": ["HSE06-D3(BJ)'s exact exchange is on VASP's coarser grid (PRECFOCK = Fast). "], "states": {"about": "All of these are r²SCAN+rVV10's, unless a key names another method. An atom's number is its place in the cell, and a bonded neighbour is any atom within about 1.3 times the sum of the covalent radii, which at a saddle can be a mere contact. Energies count from the surface before the step, with any arriving gas far away. An imaginary wavenumber is from DFT's curvature along a direction that the optimiser's model gave, so its size is roughly a lower limit. Stiff vibrations are the harmonic ones above 1300 cm⁻¹, of the atoms around the reacting bonds alone. A slab's gap and edges are those of the whole thin slab at its k-points, surface states and underside included, so they aren't the material's own. Where a molecule has no bound empty level, its LUMO is a state of its box. The dipole is the whole cell's, and is positive where its positive end is on top. Bader's charges are from VASP's smooth valence density, in basins that critic2 found, and in tests lay up to 0.23 e from those of our DFT code (about 6% of Si's, and 10% of H's). ", "in_order": [{"state": "the surface before the step", "is": "a minimum", "lengths_Å": {"H102–I114": 4.15, "O105–H102": 0.97, "Ti112–I114": 2.58}, "stiff_vibrations_per_cm": [3755], "bonded_neighbours_Å": {"H102": "O105 0.97", "O105": "H102 0.97, Si81 1.62", "Ti112": "O98 1.76, I113 2.54, I115 2.55, I114 2.58", "I114": "Ti112 2.58"}, "bader_charges_e": {"H102": 0.69, "O105": -1.5, "Ti112": 1.84, "I114": -0.44}, "gap_eV": {"r²SCAN+rVV10": 2.73, "HSE06-D3(BJ)": 3.49}, "band_edges_from_the_vacuum_eV": {"r²SCAN+rVV10": {"highest_filled": -7.04, "lowest_empty": -4.31}, "HSE06-D3(BJ)": {"highest_filled": -7.44, "lowest_empty": -3.95}}, "dipole_e_Å": -0.11}, {"state": "the arriving gas", "is": "a molecule of NH₃", "lengths_Å": {"N116–H117": 1.01}, "stiff_vibrations_per_cm": [1663, 1665, 3449, 3570, 3574], "bonded_neighbours_Å": {"N116": "H118 1.01, H117 1.01, H119 1.01", "H117": "N116 1.01"}, "bader_charges_e": {"N116": -1.23, "H117": 0.41}, "homo_lumo_gap_eV": {"r²SCAN+rVV10": 6.21, "HSE06-D3(BJ)": 6.75}}, {"state": "the adsorbed complex", "is": "a minimum off the path, the lowest that was found with the gas whole, which may lie at another site", "energy_eV": -1.22, "lengths_Å": {"N116–H117": 1.02, "N116–Ti112": 2.21, "H118–O106": 1.98}, "stiff_vibrations_per_cm": [1633, 1660, 3311, 3388, 3535, 3741], "bonded_neighbours_Å": {"O106": "H109 0.97, Si82 1.63", "Ti112": "O98 1.78, N116 2.21, I115 2.62, I113 2.63, I114 2.70", "N116": "H119 1.02, H118 1.02, H117 1.02, Ti112 2.21", "H117": "N116 1.02", "H118": "N116 1.02"}, "bader_charges_e": {"O106": -1.49, "Ti112": 1.93, "N116": -1.37, "H117": 0.51, "H118": 0.5, "sum over the atoms from the gas": 0.11}, "gap_eV": {"r²SCAN+rVV10": 1.98, "HSE06-D3(BJ)": 2.77}, "dipole_e_Å": -0.2}, {"state": "the path's start", "is": "a minimum", "energy_eV": -1.14, "lengths_Å": {"Ti112–N116": 2.21, "H117–O105": 1.93, "H102–I114": 2.73, "N116–H117": 1.03, "O105–H102": 0.97, "Ti112–I114": 2.71}}, {"state": "the saddle", "is": "a saddle", "energy_eV": 0.37, "lengths_Å": {"Ti112–N116": 1.93, "H117–O105": 1.04, "H102–I114": 1.85, "N116–H117": 1.6, "O105–H102": 1.28, "Ti112–I114": 4.86}, "angles_deg": {"H117–N116–Ti112": 112, "I114–Ti112–N116": 70, "N116–H117–O105": 172, "H102–O105–H117": 105, "O105–H102–I114": 173, "Ti112–I114–H102": 52}, "imaginary_wavenumber_per_cm": 499, "stiff_vibrations_per_cm": [1375, 1517, 2373, 3349, 3487], "bonded_neighbours_Å": {"H102": "I114 1.85", "O105": "H117 1.04, Si81 1.65", "Ti112": "O98 1.78, N116 1.93, I115 2.55, I113 2.56", "I114": "H102 1.85", "N116": "H118 1.02, H119 1.03, Ti112 1.93", "H117": "O105 1.04"}, "bader_charges_e": {"H102": 0.37, "O105": -1.44, "Ti112": 1.95, "I114": -0.46, "N116": -1.4, "H117": 0.67}, "gap_eV": {"r²SCAN+rVV10": 1.88, "HSE06-D3(BJ)": 2.71}, "dipole_e_Å": -0.26}, {"state": "the path's end", "is": "a minimum", "energy_eV": 0.26, "lengths_Å": {"Ti112–N116": 1.88, "H117–O105": 0.98, "H102–I114": 1.64, "N116–H117": 1.9, "O105–H102": 1.96, "Ti112–I114": 5.37}, "stiff_vibrations_per_cm": [1508, 2080, 3339, 3373, 3511], "bonded_neighbours_Å": {"H102": "I114 1.64", "O105": "H117 0.98, Si81 1.62", "Ti112": "O98 1.78, N116 1.88, I115 2.57, I113 2.57", "I114": "H102 1.64", "N116": "H118 1.02, H119 1.02, Ti112 1.88", "H117": "O105 0.98"}, "bader_charges_e": {"H102": 0.05, "O105": -1.5, "Ti112": 1.96, "I114": -0.05, "N116": -1.37, "H117": 0.69}, "gap_eV": {"r²SCAN+rVV10": 2.77, "HSE06-D3(BJ)": 3.63}, "dipole_e_Å": -0.07}, {"state": "the surface after the step", "is": "a minimum", "lengths_Å": {"Ti112–N116": 1.87, "H117–O105": 0.97, "N116–H117": 1.97}, "stiff_vibrations_per_cm": [1507, 3368, 3511, 3520], "bonded_neighbours_Å": {"O105": "H117 0.97, Si81 1.61", "Ti112": "O98 1.78, N116 1.87, I113 2.57, I115 2.59", "N116": "H118 1.02, H119 1.02, Ti112 1.87", "H117": "O105 0.97"}, "bader_charges_e": {"O105": -1.52, "Ti112": 1.96, "N116": -1.38, "H117": 0.7}, "gap_eV": {"r²SCAN+rVV10": 2.93, "HSE06-D3(BJ)": 3.79}, "band_edges_from_the_vacuum_eV": {"r²SCAN+rVV10": {"highest_filled": -6.92, "lowest_empty": -3.99}, "HSE06-D3(BJ)": {"highest_filled": -7.36, "lowest_empty": -3.57}}, "dipole_e_Å": -0.04}, {"state": "the leaving gas", "is": "a molecule of HI", "lengths_Å": {"H102–I114": 1.61}, "stiff_vibrations_per_cm": [2344], "bonded_neighbours_Å": {"H102": "I114 1.61", "I114": "H102 1.61"}, "bader_charges_e": {"H102": -0.04, "I114": 0.04}, "homo_lumo_gap_eV": {"r²SCAN+rVV10": 5.61, "HSE06-D3(BJ)": 6.2}}]}, "structures": {"about": "Positions in Å of the reacting groups and the atoms that hold them, with the vacuum along +z. The slab is periodic in its plane, so two bonded atoms may be printed a cell apart. The minima and saddles are r²SCAN+rVV10's.", "the path's start": "Si81 5.14 12.29 12.80; O98 1.22 11.13 13.86; H102 4.74 12.21 15.00; O105 4.96 11.61 14.26; Ti112 1.16 10.89 15.60; I113 0.15 8.54 16.18; I114 2.78 12.68 16.83; I115 -1.02 12.22 16.29; N116 3.05 9.74 15.50; H117 3.79 10.27 15.02; H118 3.42 9.48 16.41; H119 2.95 8.87 14.98", "the saddle": "Si81 5.12 12.30 12.80; O98 1.23 11.11 13.85; H102 4.74 12.89 15.08; O105 4.97 11.84 14.38; Ti112 1.55 10.52 15.50; I113 0.11 8.44 15.88; I114 4.31 14.49 15.92; I115 1.06 12.24 17.30; N116 3.41 10.04 15.50; H117 4.31 11.13 14.75; H118 3.85 9.98 16.42; H119 3.73 9.23 14.96", "the path's end": "Si81 5.11 12.27 12.83; O98 1.25 11.13 13.84; H102 4.80 13.42 15.36; O105 5.03 11.75 14.35; Ti112 1.51 10.54 15.50; I113 -0.23 8.69 15.91; I114 4.52 14.97 15.81; I115 1.37 12.39 17.27; N116 3.25 9.82 15.51; H117 4.34 11.12 14.67; H118 3.72 9.69 16.41; H119 3.63 9.14 14.85"}, "run_times": ["search for the lowest product with the learned potential PET-MAD and D3(BJ), 2 runs (117 to 119 atoms): 512 to 533 s each on 16 vCPUs (AMD EPYC).", "first guesses at the step's saddles with the learned potential PET-MAD and D3(BJ), 2 runs (117 to 119 atoms): 462 to 471 s each on 16 vCPUs (AMD EPYC).", "relaxations with a learned potential, and not DFT, 3 runs (115 to 119 atoms): 26 to 34 s each on one shared H100.", "checks of the proposed structures with the learned potential PET-MAD and D3(BJ), 3 runs (117 to 119 atoms): 52 to 590 s each on 8 vCPUs (AMD EPYC).", "search for the step's paths with the learned potential PET-MAD and D3(BJ) (119 atoms): 6,060 s on 16 vCPUs (AMD EPYC).", "searches for saddles and their ends with a learned potential, and not DFT, 3 runs (119 atoms): 29 to 366 s each on one shared H100.", "single points of a molecule or a capped cluster in HSE06-D3(BJ), ωB97M-V, r²SCAN+rVV10, in a triple-zeta basis, in PySCF, 4 runs (2 to 14 atoms): 7 to 224 s each on 8 vCPUs (Intel Xeon).", "CCSD(T) of a molecule or a capped cluster in a triple-zeta basis, with MP2 in a quadruple-zeta one, in PySCF, 2 runs (12 to 14 atoms): 1,368 to 2,067 s each on 16 vCPUs (Intel Xeon).", "CCSD(T) of a molecule or a capped cluster in a triple-zeta basis, with MP2 in a quadruple-zeta one, in PySCF, 2 runs (2 to 4 atoms): 7 to 10 s each on 8 vCPUs (Intel Xeon).", "single points of a molecule or a capped cluster in HSE06-D3(BJ), ωB97M-V, r²SCAN+rVV10, in a triple-zeta basis, in PySCF, 3 runs (16 atoms): 185 to 211 s each on 16 vCPUs (AMD EPYC, Intel Xeon).", "CCSD(T) of a molecule or a capped cluster in a triple-zeta basis, with MP2 in a quadruple-zeta one, in PySCF, in which at least one calculation stopped for want of memory, 3 runs (16 atoms): 89 to 127 s each on 16 vCPUs (AMD EPYC).", "CCSD(T) of a molecule or a capped cluster in a triple-zeta basis, with MP2 in a quadruple-zeta one, in PySCF, 3 runs (16 atoms): 1,667 to 2,912 s each on 32 vCPUs (AMD EPYC)."]}